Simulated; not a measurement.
{"formula": "Bi3AlO6", "space_group": "Cmc2_1", "property": "dielectric response", "method": {"name": "r²SCAN perturbation theory, at 0 K", "program": "dft", "known_error": "In our tests of r²SCAN on salts of Pb or Bi, without spin–orbit coupling, no electronic permittivity under 10 was compared with a measurement."}, "notes": ["r²SCAN can greatly overstate the polar distortion of a salt of Pb or Bi, and the frequencies and the static permittivity may then be well off.", "The indices and the reflectance, at normal incidence, hold well below the gap and above the vibrations, and the polarisability is by Clausius and Mossotti's relation. A single permittivity is a mean over directions, and the single index and the reflectance follow from the mean electronic permittivity. The principal indices are listed lowest first, and the birefringence is their spread.", "Tensors have x along a and y in the plane of a and b, and a Born tensor is that of the atom at its site's listed position, with a row for each direction of the field. An element's sites are numbered in the structure's order.", "The listed frequencies are harmonic, at Γ and transverse, with each degenerate set given once, and a negative one is imaginary. Stability away from Γ wasn't calculated.", "The remaining notes are on the crystal's structure and ground state.", "With spin–orbit coupling a gap in r²SCAN is usually too narrow, so it needn't be nearer the real one than the gap without."], "structure": {"cell": {"a": 9.379, "b": 11.699, "c": 5.453}, "sites": [["Bi", "4a", 0, 0.1037, 0], ["Bi", "8b", 0.1919, 0.3851, -0.0128], ["Al", "4a", 0, 0.3031, 0.5456], ["O", "4a", 0, 0.2757, 0.2301], ["O", "4a", 0, 0.4387, 0.6906], ["O", "8b", 0.1574, 0.246, 0.6874], ["O", "8b", 0.1538, 0.028, 0.2507]], "relaxed_in": "r²SCAN", "starting_structure": "a calculated one from the Alexandria database"}, "values": {"static_permittivity": null, "electronic_permittivity": 5.56, "ionic_permittivity": null, "refractive_index": 2.36, "principal_refractive_indices": [2.344, 2.345, 2.385], "birefringence": 0.041, "reflectance_below_the_gap": 0.164, "electronic_polarisability_Å3_per_formula_unit": 21.5, "static_permittivity_tensor": null, "electronic_permittivity_tensor": [[5.69, 0, 0], [0, 5.49, 0], [0, 0, 5.5]], "born_charges_e": [{"site": "Bi1", "mean": 4.38, "tensor": [[4.3, 0, 0], [0, 4.42, 0.32], [0, -0.2, 4.42]]}, {"site": "Bi2", "mean": 4.77, "tensor": [[5.14, 0.42, 0.12], [0.48, 4.69, -0.27], [0.56, -0.26, 4.48]]}, {"site": "Al", "mean": 2.54, "tensor": [[2.47, 0, 0], [0, 1.98, 0.16], [0, 0.22, 3.17]]}, {"site": "O1", "mean": -2.64, "tensor": [[-2.27, 0, 0], [0, -2.8, -0.33], [0, -0.03, -2.86]]}, {"site": "O2", "mean": -2.77, "tensor": [[-3.2, 0, 0], [0, -2.56, 0.69], [0, 0.26, -2.55]]}, {"site": "O3", "mean": -2.65, "tensor": [[-2.42, 0.52, 0.45], [0.36, -2.88, -0.98], [0.42, -0.85, -2.64]]}, {"site": "O4", "mean": -2.88, "tensor": [[-3.37, -0.18, -1.17], [-0.31, -2.34, -0.15], [-0.63, 0.01, -2.93]]}], "infrared_active_frequencies_cm-1": [-121, -20, 50, 73, 74, 79, 80, 100, 104, 109, 110, 130, 138, 151, 153, 175, 184, 195, 227, 236, 237, 242, 249, 263, 289, 292, 322, 342, 359, 368, 412, 422, 432, 479, 506, 549, 565, 626, 642, 654, 660, 668, 748, 752], "permittivity_that_each_adds": null, "other_optical_frequencies_cm-1": [-19, 65, 90, 109, 141, 185, 222, 235, 279, 344, 401, 521, 672], "highest_polar_longitudinal_frequency_cm-1": 796}, "ground_state": {"method": "r²SCAN", "program": "dft", "energy_above_hull_meV_per_atom": 85, "magnetic_order": "none"}, "notes_on_the_results": {"notes": ["The static permittivity is too unsure to count as a result. A vibration at Γ is imaginary, at 121i cm⁻¹, so in r²SCAN the crystal would distort, unless zero-point motion or heat holds it. The ions' response holds only at a minimum. Moving the atoms along the vibration at 121i cm⁻¹ would lower the space group to Cc. From the electrons and the real vibrations alone, the static permittivity would be 42.9 along a, 41.0 along b and 35.5 along c, with a mean of 39.8.", "The lowest optical vibration's kinetic energy is 79% O and 17% Bi, and the highest one's 52% O and 48% Al.", "By site, the lowest vibration's kinetic energy is 52% O2, 23% O3 and 17% Bi2.", "The remaining notes are on the crystal's structure and ground state.", "Without spin–orbit coupling, a wide gap in r²SCAN of an oxide of Bi is typically within about 10% of the measured edge of absorption."]}, "run_times": {"this_property": ["r²SCAN DFPT Γ-point phonons, permittivity and Born charges with their ground state (20 atoms, 32 k-points, further k-points of its own for the field's response): 60 s on 16 vCPUs (AMD EPYC)."]}}